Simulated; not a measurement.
{"formula": "MgZr3Pd12", "space_group": "P4/mmm", "property": "plasma frequency and Fermi velocity", "method": {"name": "r²SCAN", "program": "The DFT code and BoltzTraP2 26.3.1", "known_error": "In our tests on 28 metals, its plasma frequencies missed the measured ones by 13% in the median and were mostly too high, most of all in the magnets Fe and FeSn, at 1.7 and 2.6 times the measured."}, "notes": ["BoltzTraP2 interpolated the bands from 1309 irreducible k-points. The sums over the Fermi surface are at 300 K, without spin–orbit coupling. The plasma frequency is Drude's, unscreened. All electrons are taken to have one mean free path λ, which isn't calculated. Correlations that make electrons heavier are left out."], "structure": {"cell": {"a": 3.99, "c": 15.9}, "sites": [["Mg", "1a", 0, 0, 0], ["Zr", "1b", 0, 0, 0.5], ["Zr", "2g", 0, 0, 0.2433], ["Pd", "1c", 0.5, 0.5, 0], ["Pd", "1d", 0.5, 0.5, 0.5], ["Pd", "2h", 0.5, 0.5, 0.2505], ["Pd", "4i", 0, 0.5, 0.125], ["Pd", "4i", 0, 0.5, 0.3752]], "relaxed_in": "r²SCAN", "starting_structure": "a calculated one from the Alexandria database"}, "values": {"plasma_frequency_eV": 3.46, "rms_fermi_velocity_1e5_m_per_s": 5.44, "resistivity_times_mean_free_path_1e-16_ohm_m2": 24.8, "lowest_plasma_frequency_eV": 2.64, "highest_plasma_frequency_eV": 3.81, "resistivity_times_mean_free_path_along_best_axis_1e-16_ohm_m2": 20.2, "resistivity_times_mean_free_path_along_worst_axis_1e-16_ohm_m2": 45.6}, "ground_state": {"method": "r²SCAN", "program": "dft", "energy_above_hull_meV_per_atom": 0, "magnetic_order": "none"}, "notes_on_the_results": {"notes": ["The plasma frequency is 3.81 eV in the ab plane and 2.64 along c, with a root mean square of 3.46. On their own k-mesh, these sums have 0.25 states per eV and atom at the Fermi level.", "The resistivity times λ is 20.2 × 10⁻¹⁶ Ω m² in the ab plane and 45.6 along c, with a harmonic mean of 24.8."]}, "run_times": {"this_property": ["r²SCAN single point with band energies, 11 runs (16 atoms, 196 k-points): from 8 s (bands at 40 k-points) to 73 s (bands at 320 k-points) on 16 vCPUs, summing to 6.0 min.", "BoltzTraP2, band interpolation and Boltzmann transport, 5 runs (16 atoms, 9 bands): from 5 s (40 irreducible k-points) to 22 s (1,309 irreducible k-points) on 4 vCPUs, summing to 53 s.", "Together these used 1.7 vCPU-hours."]}}